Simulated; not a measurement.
{"formula": "Cu2ZnIn2S5", "space_group": "Cm", "property": "lattice thermal conductivity", "of": {"temperature_K": 300}, "method": {"name": "the phonons' Boltzmann equation with three-phonon, four-phonon and isotope scattering, and wave-like tunnelling between branches, on forces from r²SCAN", "program": "The DFT code, phono3py 4.13 and FourPhonon 1.3, with our own scripts for the force constants", "known_error": "In our test of r²SCAN near 300 K on 44 crystals that are bonded in three dimensions, it lay typically 13% above single crystals' measured values and 50% above polycrystals', and one in ten was off by a factor of 2."}, "notes": ["The crystal is taken as perfectly ordered, and any mixing of its elements on one kind of site, as in a solid solution, would usually lower the conductivity, and greatly if their masses differ widely.", "The conductivity is a mean over directions, for the perfect lattice as it is at 0 K, whether or not that survives to this temperature.", "The force constants were fitted to the forces in 142 randomly displaced supercells, with Born charges found by perturbation theory with r²SCAN.", "The strongest bonds set the cubic forces' share, which says little of a loosely held atom.", "The carriers' medians are weighted by the heat that each mode carries, and that of the free path needn't be the product of the other two. These medians follow whichever modes still carry the heat, so more scattering can raise them.", "Branches are counted from the lowest at each wavevector.", "The phonons' mesh has 990 wavevectors, and a listed mode's share of the heat is that of all its equivalent wavevectors together. The modes nearest Γ also stand for the longer waves that the mesh misses, so their shares, and those of the lowest frequencies, depend on the mesh. The four-phonon rates are sampled at random, so the lifetime and share of a mode that is scattered mostly that way can be far off.", "Tunnelling between branches is in the conductivity, and is left out of the shares of the heat and of the medians.", "The grains' walls are taken to scatter every phonon. The values by axis within one grain have the bulk crystal's tunnelling.", "An element's sites are numbered in the order in which the structure lists them.", "Wavevectors q are in the reciprocal axes of the conventional cell.", "The remaining notes are on the crystal's structure and ground state.", "r²SCAN puts Cu's and Ag's filled d levels too high, so such a compound's gap is typically 0.6 to 1.1 eV too narrow, and can close."], "values": {"conductivity_W_per_m_K": 8.2, "conductivity_by_axis_W_per_m_K": {"a": 7.8, "b": 8.9, "c": 7.7}, "principal_conductivities_W_per_m_K": [7.6, 8.0, 8.9], "isotopically_pure_conductivity_W_per_m_K": 8.2, "conductivity_in_100_nm_grains_W_per_m_K": 3.4, "conductivity_by_axis_within_one_100_nm_grain_W_per_m_K": {"a": 3.1, "b": 4.2, "c": 3.0}, "frequency_below_which_heat_is_carried_in_100_nm_grains_cm-1": {"50%": 48, "90%": 101}, "percent_of_heat_by_the_lowest_three_branches_in_100_nm_grains": 68, "lattice_thermal_diffusivity_mm2_per_s": 4.5, "isochoric_heat_capacity_MJ_per_m3_K": 1.81, "heat_carriers": {"median_free_path_nm": 190, "median_speed_km_per_s": 2.5, "median_lifetime_ps": 74, "percent_of_heat_capacity_that_carries_half_the_heat": 0.51}, "frequency_below_which_heat_is_carried_cm-1": {"50%": 35, "90%": 67}, "percent_of_heat_by_frequency_cm-1": {"0 to 30": 37, "30 to 40": 22, "40 to 50": 18, "50 to 60": 10, "60 to 70": 4, "70 to 80": 2, "80 to 90": 1, "90 to 100": 1, "over 100": 5}, "percent_of_heat_by_branch": {"1": 32, "2": 31, "3": 22, "4": 5, "5": 1, "6": 1, "7 to 30": 9}, "modes_that_carry_the_most_heat": [{"branch": 3, "at": "q = (0, 1/15, 0)", "equivalent_wavevectors": 2, "frequency_cm-1": 29, "speed_km_per_s": 5.0, "lifetime_ps": 160, "percent_of_heat": 3.7}, {"branch": 3, "at": "q = (0, 0, 1/11)", "equivalent_wavevectors": 2, "frequency_cm-1": 27, "speed_km_per_s": 4.7, "lifetime_ps": 150, "percent_of_heat": 2.9}, {"branch": 3, "at": "q = (1/3, 0, 0)", "equivalent_wavevectors": 2, "frequency_cm-1": 28, "speed_km_per_s": 4.8, "lifetime_ps": 120, "percent_of_heat": 2.5}, {"branch": 3, "at": "q = (0, 1/15, 1/11)", "equivalent_wavevectors": 4, "frequency_cm-1": 42, "speed_km_per_s": 5.0, "lifetime_ps": 60, "percent_of_heat": 2.3}, {"branch": 3, "at": "q = (1/3, 1/15, 0)", "equivalent_wavevectors": 4, "frequency_cm-1": 36, "speed_km_per_s": 4.4, "lifetime_ps": 77, "percent_of_heat": 2.3}, {"branch": 2, "at": "q = (0, 1/15, 1/11)", "equivalent_wavevectors": 4, "frequency_cm-1": 20, "speed_km_per_s": 3.1, "lifetime_ps": 140, "percent_of_heat": 2.2}, {"branch": 3, "at": "q = (1/3, 0, −1/11)", "equivalent_wavevectors": 2, "frequency_cm-1": 35, "speed_km_per_s": 5.0, "lifetime_ps": 86, "percent_of_heat": 1.9}, {"branch": 1, "at": "q = (1/3, 1/15, 0)", "equivalent_wavevectors": 4, "frequency_cm-1": 21, "speed_km_per_s": 2.5, "lifetime_ps": 180, "percent_of_heat": 1.8}], "heat_capacity_weighted_anharmonic_linewidth_percent_of_frequency": 2.1, "cubic_forces_at_classical_thermal_displacements_percent_of_harmonic": 22, "four_phonon_percent_of_heat_carrying_phonons_scattering": 19, "tunnelling_percent_of_conductivity": 2}, "structure": {"cell": {"a": 20.263, "b": 3.91, "c": 5.477, "beta": 105.68}, "sites": [["Cu", "2a", 0, 0, 0], ["Cu", "2a", 0.1998, 0, 0.2017], ["Zn", "2a", 0.4062, 0, 0.4154], ["In", "2a", 0.5965, 0, 0.6031], ["In", "2a", 0.8025, 0, 0.8183], ["S", "2a", 0.1005, 0, 0.3269], ["S", "2a", 0.3004, 0, 0.5311], ["S", "2a", 0.4963, 0, 0.7749], ["S", "2a", 0.7001, 0, 0.98], ["S", "2a", 0.9073, 0, 0.1755]], "relaxed_in": "r²SCAN", "starting_structure": "a calculated one from the Materials Project"}, "ground_state": {"method": "r²SCAN", "program": "dft", "energy_above_hull_meV_per_atom": 12, "magnetic_order": "none"}, "notes_on_the_results": {"notes": ["The direction of the lowest principal value lies 26° from c.", "The conductivity would be 24% higher without four-phonon scattering, and unchanged in the relaxation-time approximation.", "Our own correction for the longest sound waves, which phono3py's mesh samples poorly, gives 15% of the conductivity.", "Tunnelling isn't calculated again for the mean values without four-phonon scattering, with one isotope of each element and in grains, but is held at 0.13 W/(m K).", "By the fitted force constants, the lowest optical mode at Γ is 50 cm⁻¹, moving the atoms mostly along b, with 71% of its kinetic energy on In (38% on In1 and 33% on In2) and 18% on S; and the lowest mode of the waves that double the cell, at the zone-boundary point q = (1, 0, 0), is 30 cm⁻¹, moving the atoms mostly along b, with 49% of its kinetic energy on In (27% on In2 and 23% on In1), 24% on S and 22% on Cu (22% on Cu2). Under 40 cm⁻¹ the fit can be off by tens of cm⁻¹, and can hide a weak instability.", "A separate calculation of its harmonic spectrum, by frozen waves, found no imaginary mode at its own wavevectors."]}, "run_times": {"this_property": ["Drawing of randomly displaced supercells: 1 s on 4 vCPUs (Intel Xeon).", "r²SCAN single point, 80 runs: from 32 s (30 atoms, 28 k-points) to 9.5 min (50 atoms, 3×3×3 k-mesh) on 4 vCPUs, summing to 2.1 h.", "r²SCAN single point, 58 runs: from 10 s (30 atoms, 28 k-points) to 95 s (50 atoms, 21 k-points) on 16 vCPUs, summing to 27 min.", "r²SCAN single point, 8 runs: from 3 s (40 atoms, 36 k-points) to 3 s (50 atoms, 30 k-points) on one H100 GPU, summing to 27 s.", "r²SCAN DFPT permittivity and Born charges with their ground state (10 atoms, 192 k-points, further k-points of its own for the field's response): 4.4 min on 4 vCPUs (Intel Xeon 6975P-C).", "phono3py and FourPhonon, phonon Boltzmann transport with three-phonon scattering and randomly sampled four-phonon processes, after a fit of force constants to given forces (10 atoms, 990 three-phonon q-points): 6.2 min on 16 vCPUs (Intel Xeon).", "Together these used 18 vCPU-hours and 27 s of an H100."]}}